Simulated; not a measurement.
{"formula": "CoSc2TiO6", "space_group": "R3", "property": "altermagnetism and spin splitting", "method": {"name": "r²SCAN+U (U = 2.3 eV on Co and 1.4 eV on Ti)", "program": "dft", "known_error": "Its classing of a given order agreed with a second analysis for all 137 antiferromagnets in our tests, so it is as sure as the calculated order and structure."}, "notes": ["The remaining notes are on the crystal's structure and ground state.", "In our tests on oxides, the gap in r²SCAN with a U missed measured ones by 0.5 eV on average, and was about as often too wide as too narrow.", "r²SCAN+U can choose the wrong magnetic order, or give one to a crystal that really has none."], "structure": {"cell": {"a": 5.218, "c": 14.017}, "sites": [["Co", "3a", 0, 0, 0], ["Sc", "3a", 0, 0, 0.2162], ["Sc", "3a", 0, 0, 0.7144], ["Ti", "3a", 0, 0, 0.5065], ["O", "9b", 0.0029, 0.7104, 0.6072], ["O", "9b", 0.0066, 0.3671, 0.7787]], "relaxed_in": "r²SCAN+U (U = 2.3 eV on Co and 1.4 eV on Ti)", "starting_structure": "a calculated one from the Alexandria database"}, "values": {"is_altermagnet": false, "largest_spin_moment_within_a_sphere_μB": 2.57}, "ground_state": {"method": "r²SCAN+U", "program": "dft", "energy_above_hull_meV_per_atom": 22, "magnetic_order": "antiferromagnetic"}, "notes_on_the_results": {"notes": ["In the calculated order, spins are parallel out to 5.22 Å, and opposed in all of the Co–Co pairs at 5.56 Å and in all at 7.62 Å. The real crystal's pattern can be another.", "It isn't an altermagnet, since a translation takes one spin's atoms to the other's, which makes the two spins' bands the same at every k-point. None of the orders that were searched is one."]}}